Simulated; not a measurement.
{"formula": "Ta5W3", "space_group": "P4/mmm", "property": "plasma frequency and Fermi velocity", "method": {"name": "r²SCAN", "program": "The DFT code and BoltzTraP2 26.3.1", "known_error": "In our tests on 28 metals, its plasma frequencies missed the measured ones by 13% in the median and were mostly too high, most of all in the magnets Fe and FeSn, at 1.7 and 2.6 times the measured."}, "notes": ["BoltzTraP2 interpolated the bands from 360 irreducible k-points. The sums over the Fermi surface are at 300 K, without spin–orbit coupling. The plasma frequency is Drude's, unscreened. All electrons are taken to have one mean free path λ, which isn't calculated. Correlations that make electrons heavier are left out."], "values": {"plasma_frequency_eV": 6.87, "rms_fermi_velocity_1e5_m_per_s": 6.05, "resistivity_times_mean_free_path_1e-16_ohm_m2": 6.72, "lowest_plasma_frequency_eV": 5.5, "highest_plasma_frequency_eV": 7.46, "resistivity_times_mean_free_path_along_best_axis_1e-16_ohm_m2": 5.55, "resistivity_times_mean_free_path_along_worst_axis_1e-16_ohm_m2": 11.6}, "structure": {"cell": {"a": 3.244, "c": 13.003}, "sites": [["Ta", "1a", 0, 0, 0], ["Ta", "2g", 0, 0, 0.244], ["Ta", "2h", 0.5, 0.5, 0.3788], ["W", "1b", 0, 0, 0.5], ["W", "2h", 0.5, 0.5, 0.1248]], "relaxed_in": "r²SCAN", "starting_structure": "a calculated one from the Open Quantum Materials Database"}, "ground_state": {"method": "r²SCAN", "program": "dft", "energy_above_hull_meV_per_atom": 2, "magnetic_order": "none"}, "notes_on_the_results": {"notes": ["The plasma frequency is 7.46 eV in the ab plane and 5.50 along c, with a root mean square of 6.87.", "The resistivity times λ is 5.55 × 10⁻¹⁶ Ω m² in the ab plane and 11.6 along c, with a harmonic mean of 6.72."]}, "run_times": {"this_property": ["r²SCAN single point with band energies, 2 runs (8 atoms, 324 k-points): 14 s (bands at 72 k-points) and 18 s (bands at 162 k-points) on 4 vCPUs (AMD EPYC).", "r²SCAN single point with band energies, 3 runs (8 atoms, 324 k-points): from 8 s (bands at 360 k-points) to 12 s (bands at 320 k-points) on 16 vCPUs (AMD EPYC), summing to 30 s.", "BoltzTraP2, band interpolation and Boltzmann transport, 3 runs (8 atoms, 12 bands): from 7 s (162 irreducible k-points) to 10 s (360 irreducible k-points) on 4 vCPUs (AMD EPYC), summing to 26 s.", "Together these used 12 vCPU-minutes."]}}